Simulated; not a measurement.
{"property": "binding energies and charge levels of a defect pair", "host": "4H-SiC", "formula": "SiC", "space_group": "P6_3mc", "defect": "Si on a site of C next to Si on a site of C", "symbol": "Si_C–Si_C", "method": "The defects' values and the gaps are calculated by DFT, and not measured. The main ones are the hybrid HSE06's, with r²SCAN's beside them where those were obtained. The program is the DFT code, a plane-wave PAW code, at 420 eV, with one mean-value k-point in each supercell. In every functional the cell is held at r²SCAN's lattice, and the host's sites and the distances between them are r²SCAN's. At each charge r²SCAN relaxed many starts in the small cell (sites, bonds made or broken, spins and random moves), and the best of those in the main cell. HSE06 then relaxed the best few at the charges that might be stable, with further starts where a carrier might settle on one atom. In the main cell the lowest states' energies add r²SCAN's change from that k-point to a 2×2×2 mesh. Charged cells have Kumagai and Oba's correction (Phys. Rev. B 89, 195205), by our own code, with the static permittivity. Band edges are the perfect crystal's in the same functional, a hybrid's from a coarse mesh plus r²SCAN's change to a fine one, and they aren't shifted to the measured gap. As a check of the size, r²SCAN's lowest structures were relaxed again in the large cell. There is no spin–orbit coupling, dispersion term or vibrational energy. Each run's spin is collinear and fixed. Open shells with no net spin were tried only on dangling bonds in a covalent crystal, or where some moments had turned over by themselves. Holes on separate anions were mostly tried only with parallel spins, so their net spin is undecided.", "known_error": "Against 60 measured levels of pairs, most of them in Si and none a deep one in an oxide, this method's HSE06 missed by 0.09 eV on average and by at most 0.42, so close levels or spins may be in the wrong order, and 14 of the 60 came out metastable or at or beyond a band's edge. Against 18 measured binding energies HSE06 missed by 0.21 eV on average and by at most 0.74, nearly always binding too strongly. Other functionals' values weren't checked against measurements. Levels in wide-gap oxides and nitrides are probably less sure, since they move with the share of exact exchange. The large cell moved about 95% of r²SCAN's levels and bindings by 0.09 eV or less, though it tends to move a layered host's further. Searching 61 defects again, with three times the random moves, found a lower state in HSE06 for 5 of them, by 0.2 to 0.5 eV, and at 7 of 183 stable charges.", "definitions": "The two parts are nearest neighbours of their kinds of site, and an interstitial lies beside its partner or on an atom beside it. A binding energy is the separate parts' energy less the pair's, so it's positive where they attract. At a fixed charge the parts share it in the cheapest way that their counted states allow, which may leave a hole (h⁺) or an electron (e⁻) to the crystal. At a given Fermi level each has its own stable charge, and electrons come and go at that level. A neutral defect is the lowest of its neutral state and its charged ones with their carriers given to the crystal, at the band's edge or self-trapped. Each charge has the lowest sites, shape and spin that were found for it, so a level may join states on unlike sites. Levels are thermodynamic. Stable charges, structures and unlabelled values are HSE06's. A level at or just beyond an edge is of a localised state, and may lie inside the real gap, above all where HSE06's is too narrow. Another functional's values are for the same charges, from its own valence band, and may lie outside its own gap. They're left out where no such state was obtained in it, or its lowest isn't counted. A state isn't counted if a carrier has over 30% of its weight spread on the far half of the atoms, so shallow, hydrogen-like levels are missing, and such a donor or acceptor shows as charged across the gap. Nor is one in which the host breaks down at an extreme charge, by joining its anions with more holes than the parts bring or by further atoms leaving their sites, though most that have a milder charge's shape do count, as do most pairs with v_O at +2. Such states weren't searched in full. A state's energy is its cell's less the perfect cell's, with its electrons exchanged at the valence band's top and no reservoir for its atoms. Its nearest atoms are in Å from its middle. An atom's moment is the spin in its share of the cell, which can be a neighbour's dangling bond's. A small v is a vacancy.", "notes_with_values_in_HSE06_unless_they_name_another_method": [], "band_gap_eV": {"HSE06": 3.14, "r2SCAN": 2.6}, "binding_energies": {"at_fixed_charge": [{"reaction": "Si_C(+1) + Si_C(+1) → Si_C–Si_C(+2)", "binding_eV": {"HSE06": 1.32, "r2SCAN": 1.12, "r2SCAN_in_the_large_cell": 1.16}}, {"reaction": "Si_C(0) + Si_C(+1) → Si_C–Si_C(+1)", "binding_eV": {"HSE06": 0.9, "r2SCAN": 0.82, "r2SCAN_in_the_large_cell": 0.84}}, {"reaction": "Si_C(0) + Si_C(0) → Si_C–Si_C(0)", "binding_eV": {"HSE06": 0.08, "r2SCAN": 0.09, "r2SCAN_in_the_large_cell": 0.14}}], "by_fermi_level_in_HSE06": [{"fermi_level": "the valence band's top", "reaction": "Si_C(+1) + Si_C(+1) → Si_C–Si_C(+2)", "binding_eV": {"HSE06": 1.32}}, {"fermi_level": "mid-gap", "reaction": "Si_C(0) + Si_C(0) → Si_C–Si_C(0)", "binding_eV": {"HSE06": 0.08}}, {"fermi_level": "the conduction band's bottom", "reaction": "Si_C(0) + Si_C(0) → Si_C–Si_C(0)", "binding_eV": {"HSE06": 0.08}}], "between_neutral_defects_in_HSE06": {"binding_eV": {"HSE06": 0.08}, "with_their_carriers_in_the_crystal": []}, "further_apart_in_r2SCAN": {"charge": 0, "about": "Some pairings beyond nearest neighbours, on the nearest pair's kinds of site, each relaxed once at its spin, with no search. A negative energy means that it's bound more strongly.", "pairings": [{"sites_apart_Å": 4.35, "energy_above_the_nearest_pair_eV": {"r2SCAN": 0.11}}, {"sites_apart_Å": 4.35, "energy_above_the_nearest_pair_eV": {"r2SCAN": 0.14}}, {"sites_apart_Å": 4.36, "energy_above_the_nearest_pair_eV": {"r2SCAN": 0.04}}, {"sites_apart_Å": 4.36, "energy_above_the_nearest_pair_eV": {"r2SCAN": 0.07}}, {"sites_apart_Å": 4.36, "energy_above_the_nearest_pair_eV": {"r2SCAN": 0.09}}]}}, "stable_charges_in_HSE06": [2, 1, 0], "charge_transition_levels": [{"transition": "(+2/+1)", "above_valence_band_eV": {"HSE06": 0.72, "r2SCAN": 0.35, "r2SCAN_in_the_large_cell": 0.4}, "below_conduction_band_in_HSE06_eV": 2.42}, {"transition": "(+1/0)", "above_valence_band_eV": {"HSE06": 1.11, "r2SCAN": 0.79, "r2SCAN_in_the_large_cell": 0.77}, "below_conduction_band_in_HSE06_eV": 2.03}], "parts_alone": {"Si_C": {"stable_charges_in_HSE06": [1, 0], "charge_transition_levels": [{"transition": "(+1/0)", "above_valence_band_eV": {"HSE06": 0.3, "r2SCAN": 0.05, "r2SCAN_in_the_large_cell": 0.07}, "below_conduction_band_in_HSE06_eV": 2.84}]}}, "states": [{"method": "HSE06, with r²SCAN's change to the finer mesh in its energy", "charge": 4, "stable_for_fermi_levels_eV": null, "net_spin_μB": 0, "structure": "One Si lies on a 4-fold site of C, with 5 Si at 2.19 to 2.59 Å. One Si lies on a 4-fold site of C, with 5 Si at 2.19 to 2.59 Å. Those two atoms are 2.59 Å apart.", "energy_eV": {"HSE06": -762.827}, "of_which_Kumagai_Oba_correction_eV": 2.828}, {"method": "HSE06, with r²SCAN's change to the finer mesh in its energy", "charge": 3, "stable_for_fermi_levels_eV": null, "net_spin_μB": 1, "structure": "One Si lies on a 4-fold site of C, with 5 Si at 2.19 to 2.56 Å. One Si lies on a 4-fold site of C, with 5 Si at 2.19 to 2.56 Å. Those two atoms are 2.56 Å apart. Its largest moments, in μB, are 0.10 on Si.", "energy_eV": {"HSE06": -763.689}, "of_which_Kumagai_Oba_correction_eV": 1.73}, {"method": "HSE06, with r²SCAN's change to the finer mesh in its energy", "charge": 2, "stable_for_fermi_levels_eV": [0.0, 0.72], "net_spin_μB": 0, "structure": "One Si lies on a 4-fold site of C, with 5 Si at 2.18 to 2.53 Å. One Si lies on a 4-fold site of C, with 5 Si at 2.18 to 2.53 Å. Those two atoms are 2.53 Å apart.", "energy_eV": {"HSE06": -764.231}, "of_which_Kumagai_Oba_correction_eV": 0.894, "nearest_atoms": ["Si 0.63 -1.09 0.00", "Si -0.63 1.09 0.00", "Si -0.99 -2.32 0.79", "Si -2.51 0.31 0.79", "Si 0.83 -1.27 -2.17", "Si -0.69 1.35 -2.17", "Si 1.27 0.74 1.05", "Si 2.54 -2.20 0.79", "Si -0.64 3.31 0.79"]}, {"method": "HSE06, with r²SCAN's change to the finer mesh in its energy", "charge": 1, "stable_for_fermi_levels_eV": [0.72, 1.11], "net_spin_μB": 1, "structure": "One Si lies on a 4-fold site of C, with 4 Si at 2.17 to 2.23 Å. One Si lies on a 4-fold site of C, with 4 Si at 2.17 to 2.23 Å. Those two atoms are 2.82 Å apart. Its largest moments, in μB, are 0.17 on Si, 0.16 on Si, 0.14 on Si, 0.10 on Si and 0.10 on Si.", "energy_eV": {"HSE06": -763.508}, "of_which_Kumagai_Oba_correction_eV": 0.274, "nearest_atoms": ["Si 0.70 -1.22 0.00", "Si -0.70 1.22 0.00", "Si -1.00 -2.33 0.75", "Si -2.52 0.30 0.75", "Si 1.17 0.67 0.96", "Si 0.80 -1.29 -2.17", "Si -0.73 1.34 -2.17", "Si 2.52 -2.27 0.75", "Si -0.71 3.32 0.75"]}, {"method": "HSE06, with r²SCAN's change to the finer mesh in its energy", "charge": 0, "stable_for_fermi_levels_eV": [1.11, 3.14], "net_spin_μB": 0, "structure": "One Si lies on a 4-fold site of C, with 4 Si at 2.15 to 2.16 Å. One Si lies on a 4-fold site of C, with 4 Si at 2.15 to 2.16 Å. Those two atoms are 3.07 Å apart.", "energy_eV": {"HSE06": -762.395}, "of_which_Kumagai_Oba_correction_eV": 0, "nearest_atoms": ["Si 0.00 -0.87 -1.26", "Si 0.00 0.87 1.26", "Si -1.74 1.88 1.99", "Si 0.00 1.24 -0.87", "Si 1.75 1.90 1.99", "Si 0.00 -0.91 -3.42", "Si 0.00 -1.17 1.96", "Si 1.75 -1.89 -0.52", "Si -1.76 -1.90 -0.53"]}], "search": {"charges_tried": [-2, -1, 0, 1, 2, 3, 4], "r2SCAN_relaxations_in_the_small_cell": 323, "r2SCAN_relaxations_in_the_main_cell": 20, "HSE06_relaxations": 13}, "host_crystal": {"lattice": "relaxed in r²SCAN", "primitive_cell_Å": ["3.0775 0.0000 0.0000", "-1.5388 2.6652 0.0000", "0.0000 0.0000 10.0765"], "atoms_Å": ["Si 0.0000 0.0000 10.0762", "Si 0.0000 0.0000 5.0380", "Si 0.0000 1.7768 2.5194", "Si 1.5388 0.8884 7.5577", "C 0.0000 0.0000 1.8885", "C 0.0000 0.0000 6.9268", "C 0.0000 1.7768 4.4143", "C 1.5388 0.8884 9.4526"], "static_permittivity_in_r2SCAN_xx_yy_zz": [9.7, 9.7, 10.4], "supercells": {"small": {"atoms": 96, "nearest_image_Å": 10.7}, "main": {"atoms": 160, "nearest_image_Å": 12.3, "matrix": [[0, 4, 0], [2, -1, -1], [-5, -2, 0]], "k_point": [0.188, 0.145, 0.25]}, "large": {"atoms": 320, "nearest_image_Å": 15.9}}}, "run_times": ["search of many r²SCAN relaxations, four at a time, in the small cell, 8 runs (96 atoms): 354 to 866 s each on 16 vCPUs (AMD EPYC).", "r²SCAN relaxation, in the main cell, 28 runs: 28 to 114 s each on 8 vCPUs (AMD EPYC, Intel Xeon).", "HSE06 band edges, in the primitive cell (8 atoms): 8 s on 32 vCPUs (AMD EPYC).", "r²SCAN band edges, in the primitive cell, 2 runs (8 atoms): 6 to 10 s each on 32 vCPUs (AMD EPYC).", "HSE06 relaxation, in the main cell, 14 runs: 5 to 11 s each on one H100.", "r²SCAN single point, in the main cell on 2×2×2 k-points, 26 runs: 25 to 88 s each on 16 vCPUs (AMD EPYC, Intel Xeon).", "r²SCAN single point, in the main cell, 9 runs: 20 to 47 s each on 8 vCPUs (AMD EPYC).", "r²SCAN relaxation, in the large cell: 31 s on 32 vCPUs (AMD EPYC).", "r²SCAN relaxation, in the large cell, 3 runs: 4 to 6 s each on one H100."]}